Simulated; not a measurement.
{"formula": "EuYAgTe3", "space_group": "Cmcm", "property": "refractive index and optical absorption", "method": {"name": "r²SCAN+rVV10 by independent particles, moved to HSE06's gap, without excitons, local fields, phonons or spin–orbit coupling", "program": "dft", "known_error": "In our test on PbTe, whose gap spin–orbit coupling nearly closes, this method falsely made it a solar cell of 28% efficiency."}, "notes": ["Spin–orbit coupling, which is left out, may change the gap and this spectrum.", "The onsets share the error of HSE06's gap. In our tests on three rock-salt chalcogenides of divalent europium, HSE06's gap was 1 to 1.5 eV narrower than the measured one, and we have no test on its other compounds.", "Coordinates of k are in the reciprocal axes of the conventional cell.", "The remaining notes are on the crystal's structure and ground state.", "r²SCAN can make the volume of a compound of divalent Eu 5% too small.", "r²SCAN puts europium's filled 4f states too high, so the real gap may be much wider than r²SCAN's.", "The ground state's two gaps alone don't show whether spin–orbit coupling has inverted the bands.", "With spin–orbit coupling a gap in r²SCAN+rVV10 is usually too narrow, unless the bands are inverted, so it needn't be nearer the real one than the gap without.", "r²SCAN+rVV10 can choose the wrong magnetic order, or give one to a crystal that really has none."], "caution": "Some of these results are doubtful; see the notes after them.", "values": {"refractive_index_at_long_wavelengths": 2.87, "electronic_permittivity": 8.22, "refractive_index_at_589_nm": 3.0, "refractive_index_at_589_nm_by_polarisation": {"along a": 2.94, "along b": 3.05, "along c": 3.0}, "birefringence_at_long_wavelengths": 0.084, "birefringence_at_589_nm": 0.106, "abbe_number": null, "onset_of_direct_absorption_at_1_per_μm_eV": 1.42, "onset_above_band_gap_eV": 0.23, "onset_of_direct_absorption_at_10_per_μm_eV": 3.25, "direct_absorption_at_589_nm_per_μm": 5.2, "efficiency_of_an_ideal_solar_cell_0.5_μm_thick_by_direct_absorption_percent": 26.3}, "structure": {"cell": {"a": 4.372, "b": 14.506, "c": 11.293}, "sites": [["Ag", "4c", 0, 0.4728, 0.25], ["Eu", "4c", 0, 0.7616, 0.25], ["Y", "4a", 0, 0, 0], ["Te", "4c", 0, 0.0927, 0.25], ["Te", "8f", 0, 0.355, 0.057]], "relaxed_in": "r²SCAN+rVV10", "starting_structure": "a calculated one from the Alexandria database"}, "ground_state": {"method": "r²SCAN+rVV10", "program": "dft", "energy_above_hull_meV_per_atom": 12, "magnetic_order": "ferromagnetic", "kind_of_order_is_decided_in_this_method": false}, "notes_on_the_results": {"notes": ["Spin–orbit coupling takes much of r²SCAN+rVV10's gap, so this spectrum, which lacks it, may be far from the real one.", "Every transition is moved up by 1.10 eV, which makes the least direct gap 1.39 eV, as in HSE06. The band gap in HSE06 is 1.19 eV, and without phonons nothing is absorbed between the two.", "The transition across r²SCAN+rVV10's least direct gap, at a point near k = (0, 0.81, 0), is forbidden or nearly so: its Kane energy 2|p|²/m is under 0.01 eV. The first transition at that point whose mean Kane energy is 1 eV or more lies 1.88 eV higher.", "The polarisations' onsets lie close together: their spread, from where one reaches 1 per μm to where all do, is 0.05 eV.", "Up to 8 eV, the mean ε₂, smoothed by 0.1 eV, has peaks of 1.9 at 1.6 eV, 12 at 4.1 eV and 13 at 5.0 eV.", "Light of 589 nm lies above the direct gap, so the index there is the real part of a complex one, which we haven't tested and which can change fast with the wavelength. The mean index rises by 0.1626 from 656 to 486 nm, for an Abbe number of 12.3, which doesn't count, since the crystal absorbs at or near those wavelengths.", "Sunlight (AM1.5G) offers 40.6 mA/cm² above the band gap of 1.19 eV, of which a film 500 nm thick on a mirror, with no reflection at its front, absorbs 32.1 by direct transitions. With only the radiative loss of a perfect absorber with that gap, a film's efficiency would be 26.3%. That is as uncertain as the absorption near the edge.", "The shift exceeds the gap that it corrects, so the strength of the absorption near the edge is uncertain. Where that absorption is strong, the index is uncertain too, even at long wavelengths. In a magnet one shift for all transitions is crude, and those within an ion's own shell, which colour many such crystals, are missing. If p, d or f levels of Te form a band edge, spin–orbit coupling mixes them, which can brighten a weak or forbidden transition, though not one that parity forbids. r²SCAN+rVV10 misplaces the f levels of Eu, so the transitions from or to them are unreliable.", "The remaining notes are on the crystal's structure and ground state.", "The crystal lies 12 meV per atom above another structure of this formula, one from OQMD in space group P2_1/m.", "The magnetic order is undecided, since the lowest states are too close to rank with confidence.", "The gap depends on the order: in r²SCAN+rVV10 and on the same k-points, another state, with opposed spins and no net moment, has a gap that is 0.06 eV wider."]}, "run_times": {"this_property": ["HSE06 single point with band energies (12 atoms, 24 k-points, bands at 7 k-points, spin-polarised): 80 s on 16 vCPUs (Intel Xeon).", "r²SCAN+rVV10 single point with independent-particle optics (12 atoms, 108 k-points, 200 bands, k·p interpolation between the k-points, spin-polarised): 2.0 min on 16 vCPUs (Intel Xeon).", "r²SCAN+rVV10 single point with independent-particle optics (12 atoms, 108 k-points, 1 k-point for the optics, 50 empty bands, spin-polarised): 77 s on 16 vCPUs (Intel Xeon).", "Together these used 74 vCPU-minutes."]}}